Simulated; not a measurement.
{"formula": "TaNi2TeSe", "space_group": "Pnma", "property": "orbital make-up of the electronic states", "method": {"name": "r²SCAN+rVV10, with Löwdin's projections of the states", "program": "our DFT code", "known_error": "In our tests on 61 crystals, our DFT code and VASP agreed within 0.05 eV on a centre and 1 point on a share nine times in ten, but another choice of orbitals often changes a share by 10 to 60% of itself, and typically moves a centre by 0.1 eV, or by 0.3 for an early metal's d and 0.7 for a metal's p."}, "notes": ["Our DFT code projects the states on free atoms' orbitals, made orthogonal by Löwdin's method, and our own script averages over energy, so counts and shares are approximate.", "A shell's centre is the mean energy of the middle 80% of its filled states, over all its element's atoms, and its marks are the means around their 10% and 90% points. Its count includes its share of the bonds, so a formally empty shell has one too.", "Energies are from the Fermi level, and states are counted down to −12 eV, or −17 for Ta 5d, Te 5s, Te 5p and Se 4p. A shell may have gaps between its marks, so its centre is a mean and needn't be a level. Weight in a distant band can pull a mark far out, and the centre too.", "Densities of states are of both spins, and are converged to about 5%, except beside narrow peaks and in dips. Those at the Fermi level are averaged over about 0.1 eV, so beside a steep edge they take in its tail.", "The rest of the states lies in shells that aren't named, such as most elements' outer s, or in no orbital, as between the atoms. Most metals' empty p shells aren't projected on, so their neighbours' counts and shares take in part of that weight.", "These states are calculated without spin–orbit coupling, which would split Se 4p, Ta 5d and Te 5p."], "values": {"filled_shells": {"Ni 3d": {"electrons_per_atom": 8.8, "centre_eV": -2.4, "lower_mark_eV": -4.2, "upper_mark_eV": -0.9}, "Ta 5d": {"electrons_per_atom": 4.0, "centre_eV": -3.24, "lower_mark_eV": -6.6, "upper_mark_eV": -0.8}, "Te 5s": {"electrons_per_atom": 1.8, "centre_eV": -11.95, "lower_mark_eV": -13.1, "upper_mark_eV": -5.9}, "Te 5p": {"electrons_per_atom": 4.2, "centre_eV": -3.92, "lower_mark_eV": -6.5, "upper_mark_eV": -1.0}, "Se 4p": {"electrons_per_atom": 4.5, "centre_eV": -3.91, "lower_mark_eV": -6.1, "upper_mark_eV": -1.3}}, "states_at_the_fermi_level_per_eV_per_atom": 0.52, "mean_states_per_eV_per_atom_in_ranges_from_the_fermi_level": {"−1.5 to 0 eV": 0.82, "−0.3 to 0 eV": 0.61, "0 to 0.3 eV": 0.43, "0 to 1.5 eV": 0.45}, "shares_at_the_fermi_level_percent": {"Ni 3d": 48, "Ta 5d": 23, "Te 5p": 13, "Se 4p": 9, "the rest": 6}, "states_at_the_fermi_level_per_eV_per_atom_of_its_element": {"Ni 3d": 0.63, "Ta 5d": 0.59, "Te 5s": 0.009, "Te 5p": 0.35, "Se 4p": 0.24}}, "structure": {"cell": {"a": 6.399, "b": 3.502, "c": 16.482}, "sites": [["Ni", "4c", 0.1005, 0.25, 0.1809], ["Ni", "4c", 0.2126, 0.25, 0.3198], ["Ta", "4c", 0.0937, 0.25, 0.7221], ["Te", "4c", 0.0935, 0.25, 0.9011], ["Se", "4c", 0.4066, 0.25, 0.1012]], "relaxed_in": "r²SCAN+rVV10", "starting_structure": "a calculated one from the Materials Project"}, "ground_state": {"method": "r²SCAN+rVV10", "program": "our DFT code", "energy_above_hull_meV_per_atom": 0, "magnetic_order": "none"}, "notes_on_the_results": {"notes": ["Within 1.5 eV of the Fermi level the density of states, per eV and atom and averaged over about 0.1 eV, is highest (1.38) at the lower end of that range. Within 1.5 eV of the Fermi level it is lowest (0.21) at +0.50 eV."]}, "run_times": {"this_property": ["Our DFT code, r²SCAN+rVV10 single point with density of states (20 atoms, 180 k-points, 836-point k-mesh for the density of states): 74 s on 16 vCPUs (AMD EPYC)."]}}